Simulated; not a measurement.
{"formula": "KUI6", "space_group": "C2/m", "property": "altermagnetism and spin splitting", "method": {"name": "r²SCAN+rVV10", "program": "dft", "known_error": "Its classing of a given order agreed with a second analysis for all 137 antiferromagnets in our tests, so it is as sure as the calculated order and structure."}, "notes": ["In the calculated order, spins are opposed in all of the U–U pairs at 7.43 Å and in none at 7.47 Å. The real crystal's pattern can be another.", "The values leave out spin–orbit coupling.", "The remaining notes are on the crystal's structure and ground state.", "A partly filled 5f shell has several states in r²SCAN, and a calculation can end in one that is up to 0.1 eV per atom above the lowest, with another gap and another ranking of the magnetic orders.", "The moments on uranium are the spins alone, without the orbital moment, which opposes the spin and is usually as large or larger. The real moments on uranium, and their order, may be quite different, or they may vanish.", "r²SCAN puts the filled 5f levels of uranium too high and the empty ones too low, so the real gap may be much wider than r²SCAN's, as it was by 1.5 to 2 eV in our tests of three dioxides.", "r²SCAN+rVV10 can choose the wrong magnetic order, or give one to a crystal that really has none."], "values": {"is_altermagnet": false, "largest_spin_moment_within_a_sphere_μB": 1.43}, "structure": {"cell": {"a": 8.327, "b": 12.299, "c": 7.466, "beta": 105.88}, "sites": [["K", "2a", 0, 0, 0], ["U", "2d", 0, 0.5, 0.5], ["I", "4i", 0.2343, 0, 0.684], ["I", "8j", 0.1739, 0.3295, 0.7537]], "relaxed_in": "r²SCAN+rVV10", "starting_structure": "a calculated one from the Alexandria database"}, "ground_state": {"method": "r²SCAN+rVV10", "program": "dft", "energy_above_hull_meV_per_atom": 20, "magnetic_order": "antiferromagnetic"}, "notes_on_the_results": {"notes": ["It isn't an altermagnet, since a translation takes one spin's atoms to the other's, which makes the two spins' bands the same at every k-point. None of the orders that were searched is one."]}}